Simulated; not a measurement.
{"fragment": "HCHO", "formula": "CH2O", "covered_by": "(EtCp)*, 3 in the cell, or 1.9 a nm²", "abbreviations": {"EtCp": "ethylcyclopentadienyl, C7H9"}, "face": "Rh(111)", "about": "Part of a network of reactions for the thermal atomic layer deposition of Rh on itself. The slab was cut from the crystal at rev-vdW-DF2's lattice (a = 3.811 Å), and is 6.6 Å thick, with its lowest 50% of atoms held. In rev-vdW-DF2's tests of this slab with Cl, CO and an adatom, a finer k-mesh than the energies' moved an energy of adsorption by up to 0.01 eV (0.6%), a wider cell (where the site was the same) by 0.04 eV (2.1%), and more held layers by 0.06 eV (3.0%), where the percentages are of those energies' mean size. The clean slab has no moment in rev-vdW-DF2, but r²SCAN+rVV10 has a magnetic state that is 3 meV an atom lower, which isn't used.", "method": "Plane-wave PAW DFT in our DFT code. rev-vdW-DF2 made the structures and vibrations, from starts that learned potentials proposed, and r²SCAN+rVV10, optB88-vdW and RPBE are single points on those structures. optB88-vdW is close kin to rev-vdW-DF2, so their agreement shows little. RPBE has no dispersion, so it binds large fragments too weakly, to the slab and to each other. A star marks what is adsorbed. Energies are electronic, with no zero-point energy unless they say so. PET-MAD ran with D3 dispersion. The slab is Rh100, with its lowest 50 atoms held, in a cell of 1.57 nm² by 25 Å, with a dipole correction. Its k-mesh is 2×2 shifted for structures and 3×3 for energies, which are extrapolated from a Gaussian smearing of 0.2 eV. Each energy had a search for lower electronic states. rev-vdW-DF2's also tested for a magnet, and the other methods have spin only where it found one. In a bond or a structure the slab's atoms are marked (s) and the layer's (l), and z is from the slab's highest atom under the layer alone. Atoms count as bonded within 1.22 times the sum of their covalent radii plus 0.1 Å, and hollows of different stacking aren't told apart. Wavenumbers are with the slab held still, so by the reduced mass the stretch of a bond to one of its atoms is too low, by up to about half where that atom is much the lighter. The layer is held still too, so the stretch of a heavy atom's bond to one of its light atoms can be several times too low. The layer's copies are spectators, and whatever the equation names is added to them. Every structure has that same count, which stay whole on the slab but are arranged anew, and its energy is taken against the layer alone, as its own search arranged it, which needn't be the lowest way. What is added can squeeze the spectators into the rest of a small cell, which can cost more than on a wide face at this coverage. Only a metal atom that is added, bare or in a complex, may bond to spectators, and not if one of its ligands is their like. Any other bond to one counts as another species, and so as another step. Whether such a layer would form, or last at a process's temperature, isn't tested here.", "the_layer_alone_in_rev-vdW-DF2": {"copies_by_their_bonds": {"C to 1 Rh (×5)": 3}}, "known_errors": ["Against 9 binding energies of H, O and small molecules on Ru, Rh and Ir, derived from measurements, the mean absolute error was 0.33 eV (29% of the mean size) in rev-vdW-DF2, 0.49 (43%) in r²SCAN+rVV10, 0.33 (29%) in optB88-vdW and 0.29 (25%) in RPBE. In rev-vdW-DF2, all of them were too strong. RPBE's error is mostly that of NH₃ and two alkanes, which it binds too weakly or not at all. In rev-vdW-DF2, 7 differences between them of over 0.2 eV (0.61 on average) were 25% off, and 100% had the right sign. So rev-vdW-DF2 missed our pass mark (0.2 eV and 25%, with differences under 50% off and 85% right in sign). Trends between faces are barely tested. No measured case had a halogen, a precursor or a large ligand, or was on Mo or a compound.", "That check is of clean faces. Among spectators only two values were checked, water's binding among O on Ru and CO's barrier to burning among O on Rh (with 0.44 of a layer, against the measured 0.5), and the mean absolute error was 0.18 eV (20% of the mean size) in rev-vdW-DF2, 0.33 (37%) in r²SCAN+rVV10, 0.18 (21%) in optB88-vdW and 0.27 (30%) in RPBE. These are too few for a pass.", "A lower arrangement may exist. A fragment that is no step's reactant has seldom had such a start.", "Of 161 random states and tops on covered faces, a search twice as long from another seed found one lower by over 0.1 eV for 29 (18%), by 1.12 eV at most, and only a higher one for 25. It found one for 1 of the 2 that had none.", "In 14 random cases with no spin in the narrower cells, VASP's r²SCAN+rVV10 gave the saddles' heights over their two ends within 0.008 eV of this program's on average (1.0% of their mean size), and 0.04 eV at worst."], "search": "The learned potential PET-MAD relaxed 73 starts, and then 32 changes to the lowest. Another learned potential relaxed the lowest again. DFT relaxed 4 of the proposed structures.", "reaction": "HCHO(g) → HCHO*", "its_energy_eV": {"covered": {"rev-vdW-DF2": -1.03, "r²SCAN+rVV10": -1.26, "optB88-vdW": -1.05, "signs": "agree"}, "clean": {"rev-vdW-DF2": -1.13, "r²SCAN+rVV10": -1.4, "optB88-vdW": -1.11, "RPBE": -0.34}}, "rise_from_the_clean_face_eV": {"rev-vdW-DF2": 0.11, "r²SCAN+rVV10": 0.13, "optB88-vdW": 0.07, "signs": "agree"}, "in_rev-vdW-DF2": {"bonded": "C to 1 Rh; O to 1 Rh", "bonded_on_the_clean_face": "C to 1 Rh; O to 2 Rh", "bonds_to_the_slab_Å": {"C1–Rh(s)": [2.11], "O4–Rh(s)": [2.03]}, "own_bonds_Å": {"C1–H2": 1.12, "C1–H3": 1.11, "C1–O4": 1.36}, "bader_charge_e": -0.52, "bader_charges_e": {"C1": 0.47, "H2": -0.01, "H3": 0.01, "O4": -0.99}, "work_function_eV": {"the_layer_alone": 3.77, "with_it": 3.86}, "wavenumbers_cm-1": "132 161 201 377 483 541 923 1119 1132 1394 2758 2866", "to_the_nearest_spectators_Å": ["O4–H(l) 2.14", "H3–H(l) 2.15", "O4–C(l) 3.10"], "structure_Å": "C1 0.00 0.00 1.82; H2 -0.19 -1.05 2.14; H3 -0.61 0.72 2.39; O4 1.32 0.32 1.79; Rh(s) -0.77 0.12 -0.14; Rh(s) 1.88 0.15 -0.16; H(l) 2.35 -1.47 2.32; H(l) -2.67 1.37 2.27; C(l) 1.00 3.07 3.20"}, "notes": ["Some of the clean face's values are from a cell of another width."], "run_times": ["a search for a fragment's layers with the learned potential PET-MAD (196 atoms): 5,414 s on 16 vCPUs (AMD EPYC).", "anneals by molecular dynamics, and relaxations with a learned potential, and not DFT (148 atoms): 151 s on one shared H100.", "relaxations with a learned potential, and not DFT, 2 runs (148 to 152 atoms): 2 s each on one shared H100.", "rev-vdW-DF2 relaxation of a slab in our DFT code, 8 runs (148 to 152 atoms): 190 to 813 s each on 16 vCPUs (AMD EPYC, Intel Xeon).", "rev-vdW-DF2 single point on a slab in our DFT code, with a search for lower electronic states, 5 runs (148 to 152 atoms): 108 to 3,259 s each on 16 vCPUs (AMD EPYC, Intel Xeon).", "a search for a fragment's poses with the learned potential PET-MAD (104 atoms): 152 s on 16 vCPUs (Intel Xeon).", "a search for a fragment's poses among spectators with the learned potential PET-MAD (152 atoms): 574 s on 16 vCPUs (Intel Xeon).", "r²SCAN+rVV10 single point on a slab in our DFT code, with a search for lower electronic states, 2 runs (148 to 152 atoms): 375 to 562 s each on 16 vCPUs (AMD EPYC).", "optB88-vdW single point on a slab in our DFT code, with a search for lower electronic states, 2 runs (148 to 152 atoms): 115 to 185 s each on 16 vCPUs (AMD EPYC).", "RPBE single point on a slab in our DFT code, with a search for lower electronic states, 2 runs (148 to 152 atoms): 149 s each on 16 vCPUs (AMD EPYC).", "rev-vdW-DF2 force constants of an adsorbate by finite differences in our DFT code (152 atoms): 1,035 s on 16 vCPUs (AMD EPYC)."]}